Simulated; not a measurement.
{"formula": "La3Ta2O2N5", "space_group": "I4/mmm", "property": "band gap under pressure", "method": {"name": "r²SCAN, from cells of slightly less and more volume with the shape and atoms relaxed, at 0 K", "program": "dft", "known_error": "In our tests of r²SCAN on nine mostly stiff crystals without moments, the gap's dE/d ln V was on average 1.0 eV from the measured one and its dE/dP 7 meV per GPa, though a soft crystal's error per GPa can be many times that."}, "notes": ["The slopes leave out spin–orbit coupling, which can change them."], "caution": "Some of these results are doubtful; see the notes after them.", "values": {"gap_slope_with_pressure_meV_per_GPa": 2.7, "gap_slope_with_log_volume_eV": -0.54, "least_direct_gap_slope_with_log_volume_eV": 0.84, "hydrostatic_bulk_modulus_GPa": 204}, "structure": {"cell": {"a": 4.069, "c": 20.657}, "sites": [["La", "2a", 0, 0, 0], ["La", "4e", 0, 0, 0.1819], ["Ta", "4e", 0, 0, 0.404], ["O", "4e", 0, 0, 0.2958], ["N", "2b", 0, 0, 0.5], ["N", "8g", 0, 0.5, 0.104]], "relaxed_in": "r²SCAN", "starting_structure": "a calculated one from the Alexandria database"}, "ground_state": {"method": "r²SCAN", "program": "dft", "energy_above_hull_meV_per_atom": 24, "band_gap_eV": 0.83, "band_gap_with_spin_orbit_eV": 0.75, "magnetic_order": "none"}, "notes_on_the_results": {"notes": ["With 2% less and more volume (steps of 0.02 in ln V), and the shape and atoms relaxed, the pressure changes by +4.25 and −3.90 GPa, which is a bulk modulus of 204 GPa. Each 1% of volume changes a by 0.34% and c by 0.32%.", "The r²SCAN gap changes by +11 meV when squeezed and by −11 meV when stretched, so dE/d ln V is −0.54 eV and dE/dP is 2.7 meV per GPa.", "The least direct gap changes by −18 meV when squeezed and by +15 meV when stretched, so its dE/d ln V is 0.84 eV and its dE/dP is −4.1 meV per GPa.", "A slope of under 1 eV in the volume is within the method's error, so even its sign is unsure.", "The remaining notes are on the crystal's structure and ground state.", "At its size, the gap in r²SCAN is typically 20 to 40% too narrow, by our tests, and can be under half the real one."]}, "run_times": {"this_property": ["r²SCAN relaxation in a fixed cell, 5 runs (12 atoms, 243 k-points): from 5 s (3 steps) to 24 s (5 steps) on 16 vCPUs, summing to 71 s.", "r²SCAN single point with band energies, 3 runs (12 atoms, 128 k-points, bands at 27 k-points): 19 to 20 s each on 4 vCPUs (Intel Xeon), summing to 58 s.", "Together these used 23 vCPU-minutes."]}}